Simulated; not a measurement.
{"formula": "BiSn3Se6", "space_group": "P2_1/m", "property": "electric field gradients and quadrupole couplings", "method": {"name": "r²SCAN+rVV10", "program": "dft", "known_error": "In our tests on 74 crystals, 83 quadrupole couplings of various elements lay typically 10% from the measured ones, and within 25% four times in five, though small ones can be far off."}, "notes": ["The gradients are for atoms at rest. Vzz is the tensor's principal value of largest size. A coupling is the size of eQVzz/h, for the isotope's tabulated quadrupole moment Q (Stone, IAEA, INDC(NDS)-0833, 2021, and for Bi arXiv:2503.19488). A site's number counts its element's sites in the structure's order. The gradients are calculated with harder PAW data than usual, which can change the gradients at elements other than Bi by about a tenth.", "Spin–orbit coupling is left out, which can move the gradients at and beside Bi and Sn. In our tests it moved some heavy elements' by next to nothing, and Bi's in Bi₂Se₃ by over half."], "caution": "Some of these results are doubtful; see the notes after them.", "structure": {"cell": {"a": 11.382, "b": 3.9, "c": 13.359, "beta": 111.9}, "sites": [["Bi", "2e", 0.2165, 0.25, 0.0453], ["Sn", "2e", 0.345, 0.25, 0.4185], ["Sn", "2e", 0.6224, 0.25, 0.1894], ["Sn", "2e", 0.9708, 0.25, 0.733], ["Se", "2e", 0.1059, 0.25, 0.419], ["Se", "2e", 0.207, 0.25, 0.7249], ["Se", "2e", 0.5919, 0.25, 0.4289], ["Se", "2e", 0.6184, 0.25, 0.9794], ["Se", "2e", 0.7174, 0.25, 0.7385], ["Se", "2e", 0.9678, 0.25, 0.1035]], "relaxed_in": "r²SCAN+rVV10", "starting_structure": "a calculated one from the Alexandria database"}, "values": {"sites": {"Bi": {"Vzz_1e21_V_per_m2": -11.1, "asymmetry": 0.4, "Vzz_axis": "at 90° to its shortest bond (to Se)", "isotope": "209Bi", "quadrupole_coupling_size_MHz": 113, "highest_NQR_line_MHz": 18.6}, "Sn1": {"Vzz_1e21_V_per_m2": 1.52, "asymmetry": 0.52}, "Sn2": {"Vzz_1e21_V_per_m2": -9.66, "asymmetry": 0.78}, "Sn3": {"Vzz_1e21_V_per_m2": 4.18, "asymmetry": 0.21}, "Se1": {"Vzz_1e21_V_per_m2": -6.82, "asymmetry": 0.59}, "Se2": {"Vzz_1e21_V_per_m2": -22.3, "asymmetry": 0.82}, "Se3": {"Vzz_1e21_V_per_m2": -6.43, "asymmetry": 0.07}, "Se4": {"Vzz_1e21_V_per_m2": -11.6, "asymmetry": 0.46}, "Se5": {"Vzz_1e21_V_per_m2": -12.3, "asymmetry": 0.4}, "Se6": {"Vzz_1e21_V_per_m2": -19.1, "asymmetry": 0.43}}}, "ground_state": {"method": "r²SCAN+rVV10", "program": "dft", "energy_above_hull_meV_per_atom": 69, "magnetic_order": "none"}, "notes_on_the_results": {"notes": ["By Löwdin's projections, Bi's p orbital along the axis of Vzz holds 0.86 electrons, and the two across it 0.77 each on average. These counts move charge from anions to cations, so they compare only between sites with like neighbours, and to about 0.03 electron. In our tests an imbalance of under 0.2 electron followed the gradient poorly.", "At Sn1, Sn2, Sn3, Se1, Se2, Se3, Se4, Se5 and Se6, a coarser mesh of k-points may change the gradient by up to a quarter, or by 0.04 × 10²¹ V/m² where it is small.", "Where the asymmetry is near 1, Vzz's sign and axis say little."]}, "run_times": {"this_property": ["r²SCAN+rVV10 single point with electric field gradients, 2 runs (20 atoms, 800 eV cutoff): 3.0 min (168 k-points) and 3.8 min (360 k-points) on 16 vCPUs (Intel Xeon).", "r²SCAN+rVV10 single point (20 atoms, 168 k-points): 61 s on 16 vCPUs (Intel Xeon).", "Together these used 2.1 vCPU-hours."]}}